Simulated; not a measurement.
{"series": "infrared bands: on hydroxylated monoclinic HfO₂(-111), with 2.3 terminal OH and 2.3 bridging OH per nm²: AlL₃ binds at O–H and loses L as HL", "what_changes": "the ligand L", "about": "These values are gathered from the members' own records, and the series may have further members that aren't given here. A pair of members is compared in the methods that have both. The methods disagree on it if two put it in opposite orders, each by more than any stated margin, and it's otherwise too close to tell if one is within that margin. Signs are counted likewise. A percentage is null where the mean size is within the margin. Agreement between methods doesn't show that they're right.", "quantities": [{"quantity": "the harmonic wavenumber of the highest heavy-atom stretch of O on two A and M, after the step, in cm⁻¹", "methods_and_checks": ["Plane-wave PAW DFT on slabs in VASP 6.6.1, with each method's force constants at its own minimum, for the atoms around the named group alone. In the quantity's name, M stands for an added group's central atom, A for one of the face's own atoms other than C, N, O or a chalcogen, and Hal for a halogen. A mean is over r²SCAN+rVV10's modes of that motion, by our code's assignment, whatever their phase or intensity, so neither it nor a highest mode need be where a member's band peaks. The other methods' modes are matched to those. Anharmonicity, which these values lack, lowers a stretch of H by about 4%, or more if it's hydrogen-bonded. Against 27 measured bands of groups on oxides and nitrides, mostly as powders or films, r²SCAN+rVV10's wavenumbers (with anharmonicity for stretches of H, and otherwise harmonic) are a median 1.5% off, or 27 cm⁻¹, with 11 too high. 25 are within 6%, and the worst is 9% off. Of 24 differences of 20 cm⁻¹ or more between like bands, 19 have the right sign, and their median error is 60%. 2 more measured bands couldn't be matched with a calculated one. 1 hadn't finished, and couldn't turn the verdict. That missed our marks, which were a median of 2.5%, nine in ten within 6%, four signs in five, and differences to 50%."], "members": [{"member": "Et (monomer)", "note": "Here it's the highest heavy-atom stretch of O on Al and two Hf.", "r²SCAN+rVV10": 766.0, "rev-vdW-DF2": 726.0, "PBEsol": 743.0}, {"member": "Me (monomer)", "note": "Here it's the highest heavy-atom stretch of O on Al and two Hf.", "r²SCAN+rVV10": 803.0, "rev-vdW-DF2": 765.0, "PBEsol": 779.0}], "agreement": {"margin": 10.0, "all methods": {"on_each_member's_sign": {"agree": 2, "disagree": 0}, "on_each_pair's_order": {"agree": 1, "disagree": 0}}, "rev-vdW-DF2 against r²SCAN+rVV10": {"on_each_member's_sign": {"agree": 2, "disagree": 0}, "on_each_pair's_order": {"agree": 1, "disagree": 0}, "mean_difference": -39.0, "mean_absolute_difference_as_percent_of_the_mean_size": 5.0, "mean_absolute_difference_in_changes_between_members_as_percent_of_their_mean_size": 5.4}, "PBEsol against r²SCAN+rVV10": {"on_each_member's_sign": {"agree": 2, "disagree": 0}, "on_each_pair's_order": {"agree": 1, "disagree": 0}, "mean_difference": -23.5, "mean_absolute_difference_as_percent_of_the_mean_size": 3.0, "mean_absolute_difference_in_changes_between_members_as_percent_of_their_mean_size": 2.7}}}]}